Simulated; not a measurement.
{"series": "Loss of GeH3 from Ge(GeH3)Z3 as a radical, in the gas", "what_changes": "the ligand Z, which stays", "about": "These values are gathered from the members' own records, and the series may have further members that aren't given here. A pair of members is compared in the methods that have both. The methods disagree on it if two put it in opposite orders, each by more than any stated margin, and it's otherwise too close to tell if one is within that margin. Signs are counted likewise. A percentage is null where the mean size is within the margin. Agreement between methods doesn't show that they're right.", "quantities": [{"quantity": "the reaction's enthalpy at 298 K, in kJ/mol", "methods_and_checks": ["Single points, in Gaussian bases, on PBE0-D3(BJ) structures, with shared vibrational and spin–orbit terms. CCSD(T) is in a triple-zeta basis, with MP2's correction to quadruple zeta. A member may never have been made. The check that follows covers only the members that are marked as within it. On 36 measured main-group bond enthalpies (nearly all to H, halogens or alkyls, and none of them to Ga or In), ωB97M-V is off by a mean of 10 kJ/mol (3.1%), and passes the marks that were set beforehand."], "members": [{"member": "GeH3(GeH3) (Z = H)", "note": "It's within the check.", "ωB97M-V": 282.0, "PBE0-D3(BJ)": 285.5, "r²SCAN-D4": 275.7, "ωB97M(2)": 293.4, "CCSD(T)": 293.6}, {"member": "GeMe3(GeH3) (Z = Me)", "note": "It's within the check.", "ωB97M-V": 288.1, "PBE0-D3(BJ)": 289.9, "r²SCAN-D4": 279.8, "ωB97M(2)": 299.8, "CCSD(T)": 301.5}, {"member": "Ge(GeH3)Cl3 (Z = Cl)", "note": "It's within the check.", "ωB97M-V": 272.3, "PBE0-D3(BJ)": 273.0, "r²SCAN-D4": 260.7, "ωB97M(2)": 286.9, "CCSD(T)": 288.9}], "agreement": {"margin": 4.0, "all methods": {"on_each_member's_sign": {"agree": 3, "disagree": 0}, "on_each_pair's_order": {"agree": 3, "disagree": 0}}, "PBE0-D3(BJ) against ωB97M-V": {"on_each_member's_sign": {"agree": 3, "disagree": 0}, "on_each_pair's_order": {"agree": 3, "disagree": 0}, "mean_difference": 2.0, "mean_absolute_difference_as_percent_of_the_mean_size": 0.7, "mean_absolute_difference_in_changes_between_members_as_percent_of_their_mean_size": 17.7}, "r²SCAN-D4 against ωB97M-V": {"on_each_member's_sign": {"agree": 3, "disagree": 0}, "on_each_pair's_order": {"agree": 3, "disagree": 0}, "mean_difference": -8.73, "mean_absolute_difference_as_percent_of_the_mean_size": 3.1, "mean_absolute_difference_in_changes_between_members_as_percent_of_their_mean_size": 33.5}, "ωB97M(2) against ωB97M-V": {"on_each_member's_sign": {"agree": 3, "disagree": 0}, "on_each_pair's_order": {"agree": 3, "disagree": 0}, "mean_difference": 12.6, "mean_absolute_difference_as_percent_of_the_mean_size": 4.5, "mean_absolute_difference_in_changes_between_members_as_percent_of_their_mean_size": 20.3}, "CCSD(T) against ωB97M-V": {"on_each_member's_sign": {"agree": 3, "disagree": 0}, "on_each_pair's_order": {"agree": 3, "disagree": 0}, "mean_difference": 13.9, "mean_absolute_difference_as_percent_of_the_mean_size": 4.9, "mean_absolute_difference_in_changes_between_members_as_percent_of_their_mean_size": 31.6}}}, {"quantity": "the length of the bond that breaks, in Å", "methods_and_checks": ["Relaxed in PBE0-D3(BJ), in the DFT code. On 33 measured gas-phase bond lengths, PBE0-D3(BJ) is off by a mean of 0.009 Å (0.5%), and passes the marks that were set beforehand."], "members": [{"member": "GeH3(GeH3) (Z = H)", "PBE0-D3(BJ)": 2.407}, {"member": "GeMe3(GeH3) (Z = Me)", "PBE0-D3(BJ)": 2.417}, {"member": "Ge(GeH3)Cl3 (Z = Cl)", "PBE0-D3(BJ)": 2.415}]}]}